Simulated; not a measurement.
{"step": "Mo(N(CH3)2)(NH2)* → Mo(N(CH3)2)(NH)* + H*", "face": "β-Mo₂N(001)", "about": "Part of a network of reactions for the thermal atomic layer deposition of Mo2N on itself. The slab was cut from the crystal at rev-vdW-DF2's lattice (a = 4.244, c = 7.987 Å), and is 10.3 Å thick, with its lowest 67% of atoms held and Mo and N outermost. In rev-vdW-DF2 it had the lowest surface energy of 12 endings with the film's own formula, of 8 low-index faces that aren't polar, each in its smallest cell. In rev-vdW-DF2's tests of this slab with Cl, CO and an adatom, a finer k-mesh than the energies' moved an energy of adsorption by up to 0.03 eV (1.3%), a wider cell (where the site was the same) by 0.01 eV (0.4%), and more held layers by 0.01 eV (0.6%), where the percentages are of those energies' mean size. In rev-vdW-DF2 3.5% of the bulk crystal's phonon modes are imaginary, down to 125i cm⁻¹, so it may distort, though this slab didn't. By that functional's static energies this ending would take up more N wherever the film is stable, so a lone fragment here binds to a face that would probably be partly covered. Vibrations are taken on a rigid slab, so by the reduced mass the stretch of a bond to one of its N, other than H's, can be a quarter or more too low. The film is taken to be this form of the crystal, though it may grow in another, or be amorphous.", "method": "Plane-wave PAW DFT in our DFT code. rev-vdW-DF2 made the structures and vibrations, from starts that learned potentials proposed, and r²SCAN+rVV10, optB88-vdW and RPBE are single points on those structures. optB88-vdW is close kin to rev-vdW-DF2, so their agreement shows little, and RPBE has no dispersion, so it binds large fragments too weakly. A star marks what is adsorbed. Each fragment is alone in its cell on a clean face, where a film that grows is crowded and rough. Energies are electronic, with no zero-point energy unless they say so. The slab is Mo72N36, with its lowest 72 atoms held, in a cell of 1.08 nm² by 27.5 Å, with a dipole correction. Its k-mesh is 2×2 shifted for structures and 3×3 shifted for energies, which are extrapolated from a Gaussian smearing of 0.2 eV. Each energy had a search for lower electronic states. rev-vdW-DF2's also tested for a magnet, and the other methods have spin only where it found one. Wavenumbers are with the slab held still, so by the reduced mass the stretch of a bond to one of its atoms is too low, by up to about half where that atom is much the lighter. Reactants and products are each at their lowest found, and apart, from runs that aren't among those timed here. Atoms count as bonded within 1.22 times the sum of their covalent radii plus 0.1 Å, and hollows of different stacking aren't told apart.", "search": "The learned potential PET-MAD began 18 scans and 40 guesses with the bonds half made, and refined the lowest, which it also tried at 24 other places. Another learned potential climbed from 32 copies of the lowest tops. DFT tried 2 of the lowest paths, and a lower one may exist. Moves between sites and conformers are taken to be faster than the step. One calculator jumped between all these structures, which is the likely cause of any warning on its trajectory's energy.", "known_errors": ["Against 15 barriers of small molecules on Ru, Rh, Ir and NiAl, derived from measurements (three are those of functionals that match molecular beams, one of them RPBE), the mean absolute error was 0.41 eV (46% of the mean size) in rev-vdW-DF2, 0.50 (55%) in r²SCAN+rVV10, 0.35 (39%) in optB88-vdW and 0.16 (18%) in RPBE. On average rev-vdW-DF2 put the 7 from the gas 0.56 eV (77%) too low, the 5 splittings on the surface 0.29 eV (31%) too low and the 3 recombinations 0.28 eV (22%) too high. In rev-vdW-DF2, 29 differences between them of over 0.2 eV (0.87 on average) were 58% off, and 86% had the right sign. So rev-vdW-DF2 missed our pass mark (0.2 eV and 25%, with differences under 50% off and 85% right in sign). RPBE met it. Trends between faces are barely tested. No measured case had a halogen, a precursor or a large ligand, or was on Mo or a silicide.", "In all 26 whole reactions that were checked against tabulated enthalpies (of metal halides, carbonyls and RuO₄), all four methods put the way from the gaseous precursor to the film too far uphill, by a mean 1.6 to 1.9 eV a molecule (47% to 57% of the mean size). Their spread doesn't show this error, and how it's shared among the steps is unknown.", "A random 162 steps were searched again on PET-MAD alone, about three times as hard and from another seed. In rev-vdW-DF2 its top was over 0.1 eV lower (about 14% of a typical barrier) in 24, and that much higher in 11. Only 10 of the lower ones were converged saddles that lead to the products, and those were at most 0.5 eV lower.", "As a test of the program alone, VASP made r²SCAN+rVV10 single points on the same structures for 1099 steps of smaller fragments without spin. Its barriers differed from our DFT code's by a mean 0.004 eV (0.6% of their mean size), and by at most 0.03."], "outcome": "The top is a saddle that was converged on DFT's forces, with a negative curvature along its mode. DFT relaxations from its two sides gave the structures before and after it. Those could stop at 0.05 eV/Å, so either may be a shelf and no true minimum.", "top_above_the_reactants_eV": {"rev-vdW-DF2": 1.17, "r²SCAN+rVV10": 1.25, "optB88-vdW": 1.28, "RPBE": 1.28, "range": "0.11 eV, 9% of their mean size (0.11 eV without RPBE)"}, "reaction_energy_eV": {"rev-vdW-DF2": -0.09, "r²SCAN+rVV10": -0.04, "optB88-vdW": 0.03, "RPBE": 0.03, "range": "0.12 eV, of values near zero (0.12 eV without RPBE)", "signs": "too near zero to tell"}, "rates": {"about": "By transition-state theory, at kT/h over the highest in free energy of the top and the two sides, with no tunnelling, diffusion or count of equivalent paths. Where two fragments meet, a constant is per site, and is to be multiplied by both coverages. The adsorbate's atoms vibrate harmonically on a rigid slab, with imaginary modes and those under 50 cm⁻¹ raised to that, which understates the entropy of what is loosely bound.", "°C": [200, 300, 400], "forward": {"rev-vdW-DF2_zero_point_change_to_the_top_eV": -0.2, "rev-vdW-DF2_prefactor_over_the_top_at_300_°C_per_s": "1.1e+13", "log10_rate_constant_per_s": {"rev-vdW-DF2": [2.6, 4.5, 5.8], "r²SCAN+rVV10": [1.7, 3.8, 5.2], "optB88-vdW": [1.4, 3.5, 5.0], "RPBE": [1.4, 3.5, 5.0], "range": [1.2, 1.0, 0.8], "range_without_RPBE": [1.2, 1.0, 0.8]}}, "backward": {"rev-vdW-DF2_zero_point_change_to_the_top_eV": 0.01, "rev-vdW-DF2_prefactor_over_the_top_at_300_°C_per_s": "6.0e+12", "log10_rate_constant_per_s": {"rev-vdW-DF2": [-0.7, 1.7, 3.3], "r²SCAN+rVV10": [-1.1, 1.3, 3.0], "optB88-vdW": [-0.7, 1.7, 3.3], "RPBE": [-0.7, 1.7, 3.3], "range": [0.4, 0.4, 0.3], "range_without_RPBE": [0.4, 0.4, 0.3]}}}, "in_rev-vdW-DF2": {"apart": {"Mo(N(CH3)2)(NH2)*": "Mo to 4 Mo; N to 1 Mo (×2)", "Mo(N(CH3)2)(NH)*": "Mo to 4 Mo; N to 1 Mo (×2)", "H*": "H to 4 Mo"}, "along_the_path": {"before": {"eV_against_the_top_on_the_structures_mesh": -1.1, "parting_N11–H13_Å": 1.03, "bonded": "Mo to 4 Mo; N to 1 Mo (×2)"}, "top": {"eV_against_the_top_on_the_structures_mesh": 0.0, "parting_N11–H13_Å": 1.44, "bonded": "Mo to 4 Mo; N to 1 Mo (×2); H to 1 Mo"}, "after": {"eV_against_the_top_on_the_structures_mesh": -1.2, "parting_N11–H13_Å": 2.97, "bonded": "Mo to 4 Mo; N to 1 Mo (×2); H to 4 Mo"}}, "at_the_top": {"bonds_to_the_slab_Å": {"Mo1–Mo(s)": [2.52, 2.73, 2.78, 2.83], "N6–Mo(s)": [2.24], "N11–Mo(s)": [2.13], "H13–Mo(s)": [1.93]}, "own_bonds_Å": {"Mo1–N6": 2.12, "C2–N6": 1.48, "N6–C7": 1.48, "Mo1–N11": 1.95}, "bader_charge_e": -0.6, "bader_charges_e": {"Mo1": 0.7, "C2": 0.3, "N6": -1.1, "C7": 0.28, "N11": -1.14}, "work_function_eV": {"clean": 4.15, "with_it": 3.56}, "d_band_centre_of_the_bonded_atoms_when_clean_eV": -0.3, "largest_move_of_a_slab_atom_Å": 0.19, "wavenumbers_cm-1": "1344i 94 102 105 139 163 189 232 236 268 279 297 394 439 507 522 625 645 891 977 999 1053 1093 1110 1191 1278 1369 1394 1415 1425 1434 1440 2854 2856 2916 2918 3031 3035 3382", "structure_Å": "Mo1 0.00 0.00 1.53; C2 -2.74 -0.79 2.72; H3 -3.60 -1.50 2.65; H4 -2.50 -0.66 3.79; H5 -3.05 0.17 2.30; N6 -1.58 -1.34 2.00; C7 -1.15 -2.55 2.73; H8 -1.94 -3.33 2.66; H9 -1.00 -2.32 3.80; H10 -0.23 -2.96 2.31; N11 1.31 1.41 1.82; H12 1.27 2.22 2.45; H13 2.56 1.77 1.21; Mo(s) 1.37 1.58 -0.30; Mo(s) -1.67 -1.46 -0.24; Mo(s) -1.53 1.45 -0.21; Mo(s) 1.23 -1.37 -0.19"}}, "run_times": ["a search for a fragment's poses with the learned potential PET-MAD (121 atoms): 1,514 s on 16 vCPUs (Intel Xeon).", "a search for a step's saddles with the learned potential PET-MAD (121 atoms): 1,391 s on 16 vCPUs (AMD EPYC).", "rev-vdW-DF2 search for a saddle and its ends in our DFT code, with the learned potential PET-MAD choosing the steps (121 atoms): 1,945 s on 16 vCPUs (Intel Xeon).", "rev-vdW-DF2 relaxation of a slab in our DFT code (108 atoms): 56 s on 16 vCPUs (AMD EPYC).", "rev-vdW-DF2 single point on a slab in our DFT code, with a search for lower electronic states, 3 runs (108 to 121 atoms): 31 to 1,496 s each on 16 vCPUs (AMD EPYC, Intel Xeon).", "r²SCAN+rVV10 single point on a slab in our DFT code, with a search for lower electronic states, 2 runs (108 to 121 atoms): 227 to 396 s each on 16 vCPUs (AMD EPYC, Intel Xeon).", "optB88-vdW single point on a slab in our DFT code, with a search for lower electronic states, 2 runs (108 to 121 atoms): 84 to 95 s each on 16 vCPUs (AMD EPYC, Intel Xeon).", "RPBE single point on a slab in our DFT code, with a search for lower electronic states, 2 runs (108 to 121 atoms): 83 to 122 s each on 16 vCPUs (AMD EPYC, Intel Xeon).", "searches for saddles and their ends with a learned potential, and not DFT (121 atoms): 20 s on one shared H100.", "rev-vdW-DF2 force constants of an adsorbate by finite differences in our DFT code, 3 runs (121 atoms): 851 to 1,614 s each on 16 vCPUs (Intel Xeon)."]}